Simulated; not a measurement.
{"material": "Hf0.75Zr0.25O2 with Si on 6.25% of the cation sites, stress-free", "series": ["Fluorite oxides with 2 Si on cation sites, in a cell of 32 formula units, stress-free: the host changes", "Hf0.75Zr0.25O2 with n Si on cation sites, in a cell of 32 formula units, stress-free: the number n changes", "Hf0.75Zr0.25O2 with 2 X on cation sites, in a cell of 32 formula units, stress-free: the element X changes"], "method": "Plane-wave PAW DFT in our DFT code, with static nuclei, in a neutral periodic cell of 32 formula units, Hf23Zr7Si2O64. Structures were searched with the learned potential PET-MAD, which also proposed the steps, and relaxed on r²SCAN+rVV10's forces at the k-point (¼, ¼, ¼). Values in r²SCAN, PBEsol and LDA are each relaxed again in that functional, on its own lattice, and HSE06's are single points on the r²SCAN+rVV10 structures. Energies, gaps and charges are taken on four k-points that include Γ, after a search for lower electronic states, which also tries spin in the main method, and in the others if the gap is narrow. A gap is between the last filled and the first empty level there, a defect's included. The smooth cutoff is centred at 570 eV, or 510 eV in HSE06. The cell's edges are free and its angles held. The polar phase's long axis is a, its polar and spacer layers alternate along b, and its polar axis is c. Space groups are those of the pure oxides. The starting state was tested for a plateau by relaxing its atoms further, towards 0.001 eV/Å, and then its cell if they moved, and any fall of over 0.5 meV per formula unit was kept. The reversed states and any minimum on a route weren't tested so. The cations are in one fixed quasi-random arrangement. Coordinations are Hoppe's effective ones, with their weighted bond lengths. The dopants' and vacancies' sites aren't searched again in the reversed state, so it can differ in energy. Uniform reversal is a climbing elastic band on which the rows of anions along c are held in step, as is the ions' net shift along a and b. The atoms are otherwise free. A barrier is its top over the starting state. That top wasn't tested for a second unstable direction, so a lower way may lie beside it. The polarisation is half the charge that a reversal moves along c, by Berry phases. Those phases, and the images' and the reversed state's energies, are at (¼, ¼, ¼). The steepest slope is the field along c at which the band's own path would run downhill throughout. Nothing is relaxed in a field, so it only estimates the intrinsic coercive field. Real films switch by nuclei and moving walls, at lower fields. The free path holds no atoms, and its barrier depends on the cell's size. It was searched with PET-MAD, on which its way between the saddles rests. The other methods have only the saddle that is highest in the main one.", "known_errors": ["The checks against measurements give mean differences, for r²SCAN+rVV10 unless another method is named. Our marks were set beforehand. A value's is in brackets, and changes between compositions or stresses have to be within 50% of their size, with 80% going the right way.", "The polarisation by the tetragonal route, against spontaneous ones inferred from Y-doped HfO2 films: 12% off on 3 values (mark 20%). This met our marks.", "That polarisation, against √3 times the remanent one of (111) HfO2 films with Ce, Y or Zr: 2.1 times as large on 5 values (mark 20%); the changes are 46% off; 2 of 2 go the right way. This missed our marks. A remanent value counts only the part of a film that is polar and switches.", "The steepest slope of a uniform reversal's energy against its polarisation, on the route where it's least, against the coercive fields along c of (111) HfO2 films with Ce, Y or Zr: 7.7 times as large on 5 values (mark 50%). This missed our marks. Films switch by nuclei and moving walls.", "Barriers have no measured values. Other dopants weren't checked, nor the effects of vacancies or strain.", "VASP's r²SCAN+rVV10 differs by 4% on 22 barriers (of 74 meV per formula unit on average).", "In undoped crystals, on 24 barriers (of 106 meV per formula unit on average), the differences from the RPA are 5% for r²SCAN+rVV10, 7% for r²SCAN, 5% for PBEsol, 9% for LDA and 12% for HSE06.", "The free path is searched twice, the second time harder, and the lower sound one is kept. ", "Our DFT code warns that the Berry phases' mesh is coarse, but 2×2×4 k-points changed 15 polarisations by 0.3% at most.", "Another quasi-random arrangement of the dopants changed 48 uniform barriers by 11% on average, and 37 meV per formula unit at most."], "doubts": ["Some of these results are doubtful; see the notes after them."], "starting_state": {"r²SCAN+rVV10": {"a_b_c_A": [5.281, 4.997, 5.027], "volume_per_cation_site_A3": 33.16, "by_element": {"Si": {"coordination": 5.3, "bond_A": 1.796, "bader_charge_e": 3.3}, "Hf": {"coordination": 6.3, "bond_A": 2.113, "bader_charge_e": 2.73}, "Zr": {"coordination": 6.6, "bond_A": 2.137, "bader_charge_e": 2.69}, "O": {"coordination": 3.1, "bond_A": 2.082, "bader_charge_e": -1.38}}, "mean_anion_shifts_from_fluorite_A": {"tetragonal_along_a": 0.398, "polar_along_c": 0.217, "antipolar_along_c": 0.267}}, "gap_eV": {"r²SCAN+rVV10": 4.71, "HSE06": 5.87}}, "uniform_reversal": {"by the tetragonal structure": {"motion": "The threefold oxygens go back through their fluorite sites, and the same layers end polar.", "barrier_meV_per_formula_unit": {"r²SCAN+rVV10": 17.9, "r²SCAN": 17.4, "PBEsol": 25.4, "LDA": 28.2, "HSE06": 16.1}, "HSE06_along_the_band": {"about": "The r²SCAN+rVV10 top is image 10, where the start is 0. HSE06 was run on each inner image whose r²SCAN+rVV10 energy over the start is positive and exceeds 80% of HSE06's at that top, and its highest counts as its top. Its own path wasn't relaxed.", "energy_by_image_meV_per_formula_unit": {"7": 16.1, "9": 10.3, "10": 14.2, "11": 8.2}}, "polarisation_uC_per_cm2": {"r²SCAN+rVV10": 41.8, "r²SCAN": 38.7, "PBEsol": 43.1, "LDA": 46.5}, "steepest_slope_as_a_field_there_and_back_MV_per_cm": {"r²SCAN+rVV10": [35.7, 10.3], "r²SCAN": [37.4, 13.5], "PBEsol": [31.8, 9.3], "LDA": [28.5, 10.1]}, "reversed_state's_energy_meV_per_formula_unit": {"r²SCAN+rVV10": 3.0, "r²SCAN": -0.1, "PBEsol": 5.8, "LDA": 8.6}, "r²SCAN+rVV10": {"tetragonal_minimum": "a distorted one, in which only 67% of the Hf and Zr that could have eight bonds keep them", "note": "A structure on the way lies below both polar states, so they're only metastable against it.", "anions'_mean_travel_against_the_cations_A": 0.449, "effective_charge_of_an_anion_over_that_travel_e": -1.93, "images": {"charge_switched_uC_per_cm2": [0.0, 5.5, 10.8, 17.9, 25.5, 33.2, 40.0, 46.0, 51.2, 59.8, 66.9, 74.9, 83.7], "energy_meV_per_formula_unit": [0.0, 5.5, 9.2, 7.8, -1.2, -14.1, -20.2, 14.8, 5.5, 12.6, 18.0, 13.7, 3.0], "largest_force_left_eV_per_A": 0.03}}, "top": {"r²SCAN+rVV10": {"a_b_c_A": [5.247, 5.054, 5.037], "volume_per_cation_site_A3": 33.39, "by_element": {"Si": {"coordination": 4.0, "bond_A": 1.663, "bader_charge_e": 3.3}, "Hf": {"coordination": 6.2, "bond_A": 2.112, "bader_charge_e": 2.73}, "Zr": {"coordination": 6.3, "bond_A": 2.133, "bader_charge_e": 2.69}, "O": {"coordination": 2.9, "bond_A": 2.06, "bader_charge_e": -1.38}}, "mean_anion_shifts_from_fluorite_A": {"tetragonal_along_a": 0.346, "polar_along_c": -0.138, "antipolar_along_c": -0.098}}, "gap_eV": {"r²SCAN+rVV10": 4.82, "HSE06": 5.99}}}, "with the layers changing roles": {"motion": "The spacer layers turn polar as the polar ones turn into spacers. Halfway is the Pbcn structure, or the tetragonal one where the antipolar shift vanishes.", "barrier_meV_per_formula_unit": {"HSE06": 11.9}, "HSE06_along_the_band": {"about": "The r²SCAN+rVV10 top is image 9, where the start is 0. HSE06 was run on each inner image whose r²SCAN+rVV10 energy over the start is positive and exceeds 80% of HSE06's at that top, and its highest counts as its top. Its own path wasn't relaxed.", "energy_by_image_meV_per_formula_unit": {"2": 2.5, "3": 6.9, "4": 2.2, "5": -0.3, "6": -5.8, "7": -7.6, "8": 1.7, "9": 8.5, "10": 11.9, "11": 10.4, "12": 6.7}}, "another_way": "In r²SCAN+rVV10 this band keeps an antipolar shift halfway, as the Pbcn structure does. A second band to the same state, begun by the tetragonal structure, didn't settle on a saddle. Its highest image lies at 34.6 meV per formula unit.", "polarisation_uC_per_cm2": {"r²SCAN+rVV10": 40.9, "r²SCAN": 37.8, "PBEsol": 42.0, "LDA": 45.2}, "steepest_slope_as_a_field_there_and_back_MV_per_cm": {"r²SCAN+rVV10": [8.9, 11.2], "r²SCAN": [7.4, 11.4], "PBEsol": [9.0, 8.9], "LDA": [13.7, 12.7]}, "reversed_state's_energy_meV_per_formula_unit": {"r²SCAN+rVV10": -3.9, "r²SCAN": -5.8, "PBEsol": -1.0, "LDA": 0.3}, "antipolar_shift_near_halfway_A": {"r²SCAN+rVV10": 0.35, "r²SCAN": 0.36, "PBEsol": 0.35, "LDA": 0.33}, "r²SCAN+rVV10": {"anions'_mean_travel_against_the_cations_A": 0.44, "effective_charge_of_an_anion_over_that_travel_e": -1.92, "images": {"charge_switched_uC_per_cm2": [0.0, 5.0, 11.8, 20.0, 29.4, 31.2, 34.7, 40.2, 45.5, 50.1, 57.0, 63.4, 69.7, 75.8, 81.7], "energy_meV_per_formula_unit": [0.0, 3.1, 13.9, 28.2, 35.3, 35.2, 34.1, 34.3, 38.6, 40.0, 35.8, 26.8, 16.7, 3.2, -3.9], "largest_force_left_eV_per_A": 0.08}}, "top": {"r²SCAN+rVV10": {"a_b_c_A": [5.495, 4.95, 5.091], "volume_per_cation_site_A3": 34.62, "by_element": {"Si": {"coordination": 5.3, "bond_A": 1.794, "bader_charge_e": 3.31}, "Hf": {"coordination": 5.8, "bond_A": 2.082, "bader_charge_e": 2.73}, "Zr": {"coordination": 5.8, "bond_A": 2.102, "bader_charge_e": 2.7}, "O": {"coordination": 2.8, "bond_A": 2.053, "bader_charge_e": -1.38}}, "mean_anion_shifts_from_fluorite_A": {"tetragonal_along_a": 0.494, "polar_along_c": -0.058, "antipolar_along_c": 0.314}}, "gap_eV": {"r²SCAN+rVV10": 5.01, "HSE06": 6.16}}}, "across the cation planes": {"motion": "The threefold oxygens go on through a plane of cations, by the Pbcm structure. That moves charge the opposite way to the other two routes.", "barrier_meV_per_formula_unit": {"r²SCAN+rVV10": 186.3, "r²SCAN": 196.1, "PBEsol": 187.2, "LDA": 186.2, "HSE06": 210.4}, "polarisation_uC_per_cm2": {"r²SCAN+rVV10": 81.5, "r²SCAN": 83.9, "PBEsol": 80.4, "LDA": 79.3}, "steepest_slope_as_a_field_there_and_back_MV_per_cm": {"r²SCAN+rVV10": [20.1, 20.2], "r²SCAN": [20.0, 20.2], "PBEsol": [20.4, 20.4], "LDA": [21.2, 21.4]}, "reversed_state's_energy_meV_per_formula_unit": {"r²SCAN+rVV10": -0.7, "r²SCAN": -0.8, "PBEsol": -0.6, "LDA": -0.4}, "r²SCAN+rVV10": {"anions'_mean_travel_against_the_cations_A": 0.825, "effective_charge_of_an_anion_over_that_travel_e": -2.04, "images": {"charge_switched_uC_per_cm2": [0.0, 9.1, 21.8, 36.7, 57.3, 81.1, 105.9, 126.4, 141.4, 154.0, 162.9], "energy_meV_per_formula_unit": [0.0, 11.0, 55.0, 110.1, 165.9, 186.2, 164.1, 107.8, 53.3, 10.0, -0.7], "largest_force_left_eV_per_A": 0.04}}, "top": {"r²SCAN+rVV10": {"a_b_c_A": [5.273, 4.919, 5.026], "volume_per_cation_site_A3": 32.59, "by_element": {"Si": {"coordination": 3.9, "bond_A": 1.673, "bader_charge_e": 3.28}, "Hf": {"coordination": 6.2, "bond_A": 2.116, "bader_charge_e": 2.71}, "Zr": {"coordination": 6.2, "bond_A": 2.121, "bader_charge_e": 2.68}, "O": {"coordination": 2.8, "bond_A": 2.051, "bader_charge_e": -1.37}}, "mean_anion_shifts_from_fluorite_A": {"tetragonal_along_a": 0.378, "polar_along_c": 0.627, "antipolar_along_c": 0.627}}, "gap_eV": {"r²SCAN+rVV10": 4.6, "HSE06": 5.64}}}}, "easiest_uniform_route": {"r²SCAN+rVV10": "by the tetragonal structure", "r²SCAN": "by the tetragonal structure", "PBEsol": "by the tetragonal structure", "LDA": "by the tetragonal structure", "HSE06": "with the layers changing roles"}, "lowest_free_path_found": {"search": "PET-MAD relaxed 14 paths, towards 3 reversed states. The one that was kept, by its r²SCAN+rVV10 top, began as the route by the tetragonal structure, taken as a moving front. It has 3 high summits in PET-MAD, of which r²SCAN+rVV10 refined 3.", "barrier_meV_per_formula_unit": {"r²SCAN+rVV10": 4.2, "r²SCAN": 2.5, "PBEsol": 9.2, "HSE06": 2.9}, "PET-MAD": {"deepest_well_on_the_way_under_both_polar_states_meV_per_formula_unit": 20}, "r²SCAN+rVV10": {"barrier_eV_per_cell": 0.13, "barrier_over_the_lowest_uniform_one": 0.23, "rows_of_oxygen_at_the_top": {"under a fifth of the way": 4, "on their way": 4, "over four fifths of the way": 0}}, "top": {"r²SCAN+rVV10": {"a_b_c_A": [5.251, 5.021, 5.044], "volume_per_cation_site_A3": 33.25, "by_element": {"Si": {"coordination": 4.3, "bond_A": 1.716, "bader_charge_e": 3.3}, "Hf": {"coordination": 6.1, "bond_A": 2.108, "bader_charge_e": 2.73}, "Zr": {"coordination": 6.3, "bond_A": 2.131, "bader_charge_e": 2.69}, "O": {"coordination": 2.9, "bond_A": 2.065, "bader_charge_e": -1.38}}, "mean_anion_shifts_from_fluorite_A": {"tetragonal_along_a": 0.36, "polar_along_c": 0.112, "antipolar_along_c": 0.126}}, "gap_eV": {"r²SCAN+rVV10": 4.8, "HSE06": 5.97}}}, "changes": {"from": "Hf0.75Zr0.25O2, stress-free", "the barrier to uniform reversal by the tetragonal structure, in meV per formula unit": {"r²SCAN+rVV10": -55.5, "r²SCAN": -55.1, "PBEsol": -43.7, "LDA": -39.1, "HSE06": -53.6, "methods_agree_on_the_sign": "yes"}, "the barrier to uniform reversal with the layers changing roles, in meV per formula unit": {"r²SCAN+rVV10": -54.8, "r²SCAN": -44.6, "HSE06": -41.0, "methods_agree_on_the_sign": "yes"}, "the barrier to uniform reversal across the cation planes, in meV per formula unit": {"r²SCAN+rVV10": 28.5, "r²SCAN": 24.5, "PBEsol": 25.9, "LDA": 29.1, "HSE06": 19.7, "methods_agree_on_the_sign": "yes"}, "the barrier on the lowest free path found, in meV per formula unit": {"r²SCAN+rVV10": -54.5, "r²SCAN": -60.8, "PBEsol": -48.9, "methods_agree_on_the_sign": "yes among these, but there is no value in LDA", "note": "The two paths lead to different reversed states, by different routes, which the methods can rank differently."}, "the polarisation that reverses by the tetragonal structure, in μC/cm²": {"r²SCAN+rVV10": -12.0, "r²SCAN": -13.4, "PBEsol": -11.3, "LDA": -10.2, "methods_agree_on_the_sign": "yes"}, "the polarisation that reverses across the cation planes, in μC/cm²": {"r²SCAN+rVV10": 13.7, "r²SCAN": 15.0, "PBEsol": 13.1, "LDA": 12.2, "methods_agree_on_the_sign": "yes"}}, "r²SCAN+rVV10_structure_at_the_top_by_the_tetragonal_structure": {"cell_A": [[10.493, 0.0, 0.0], [0.0, 10.108, 0.0], [0.0, 0.0, 10.073]], "fractional_positions": {"Si": "0.0004 0.9991 0.0105; 0.3024 0.4605 0.3089", "Hf": "0.9913 0.0095 0.5164; 0.0068 0.2430 0.7796; 0.9905 0.5043 0.5157; 0.9970 0.7540 0.2588; 0.2552 0.0016 0.7770; 0.2571 0.2654 0.0308; 0.2393 0.2447 0.5320; 0.2452 0.5036 0.7720; 0.2315 0.7481 0.5067; 0.4893 0.0016 0.0201; 0.5272 0.2359 0.2785; 0.4986 0.2513 0.7785; 0.4926 0.5164 0.0263; 0.4967 0.5018 0.5329; 0.5089 0.7437 0.2742; 0.4996 0.7425 0.7698; 0.7569 0.9890 0.2727; 0.7585 0.0084 0.7796; 0.7318 0.2526 0.0155; 0.7420 0.2354 0.5292; 0.7662 0.5079 0.7702; 0.7375 0.7462 0.0240; 0.7435 0.7451 0.5281", "Zr": "0.0053 0.2411 0.2513; 0.9952 0.5068 0.0271; 0.0072 0.7536 0.7691; 0.2607 0.0122 0.2717; 0.2371 0.7459 0.0262; 0.4853 0.9975 0.5308; 0.7565 0.4948 0.2694", "O": "0.1686 0.1439 0.1605; 0.1056 0.1316 0.4018; 0.1414 0.1175 0.6550; 0.0903 0.0968 0.9118; 0.0911 0.3604 0.1103; 0.1850 0.3821 0.3777; 0.0862 0.3592 0.6213; 0.1667 0.3437 0.8656; 0.1321 0.6390 0.1535; 0.0783 0.6494 0.4160; 0.1444 0.6206 0.6516; 0.1060 0.6114 0.8994; 0.0778 0.8864 0.0993; 0.1569 0.8696 0.3574; 0.0823 0.8601 0.6111; 0.1703 0.8436 0.8559; 0.4121 0.1481 0.1441; 0.3603 0.1326 0.4028; 0.3903 0.1339 0.6533; 0.3459 0.1292 0.9032; 0.3310 0.4215 0.1535; 0.4252 0.3810 0.3810; 0.3424 0.3872 0.6383; 0.4062 0.3761 0.9077; 0.4057 0.6674 0.1202; 0.3333 0.6076 0.3703; 0.3929 0.6418 0.6270; 0.3541 0.6269 0.8832; 0.3291 0.9096 0.1115; 0.4050 0.8726 0.3802; 0.3264 0.8945 0.6186; 0.4165 0.8926 0.8658; 0.6623 0.1245 0.1529; 0.6088 0.1010 0.4011; 0.6410 0.1088 0.6526; 0.5971 0.1267 0.9021; 0.5890 0.3695 0.1318; 0.6753 0.3463 0.3754; 0.5836 0.3485 0.6224; 0.6578 0.3724 0.8721; 0.6425 0.6175 0.1445; 0.5930 0.6030 0.3910; 0.6427 0.6084 0.6428; 0.6036 0.6226 0.8933; 0.5888 0.8744 0.1403; 0.6610 0.8504 0.3806; 0.5855 0.8531 0.6284; 0.6617 0.8740 0.8888; 0.9235 0.0949 0.1211; 0.8549 0.1355 0.3844; 0.8943 0.1342 0.6409; 0.8438 0.1606 0.8800; 0.8466 0.3657 0.1255; 0.9307 0.3966 0.3583; 0.8312 0.3924 0.6133; 0.9203 0.4064 0.8614; 0.8859 0.6188 0.1435; 0.8398 0.6312 0.3912; 0.8941 0.6330 0.6415; 0.8537 0.6523 0.8878; 0.8371 0.8586 0.1444; 0.9081 0.8916 0.3796; 0.8376 0.8860 0.6368; 0.9223 0.9151 0.8899"}}, "notes_on_the_results": {"doubts": ["In r²SCAN+rVV10 the band by the tetragonal structure passes through a structure 20 meV per formula unit below both polar states. The barrier that is given counts from the start, and the climb out of that structure is larger.", "In PET-MAD the free path passes through a structure 20 meV per formula unit below both polar states. The barrier that is given counts from the start, and the climb out of that structure is larger.", "The structure found as the free path's top lies no higher than an end of its path in LDA (6.7 meV per formula unit), so it's no top there, and isn't given as a barrier."]}, "run_times": ["tighter r²SCAN+rVV10 relaxations of the phases in our DFT code, 14 runs (96 atoms): 64 to 120 s each on 8 vCPUs (AMD EPYC 9755, Intel Xeon 6975P-C).", "one route's r²SCAN+rVV10 relaxations and elastic bands in our DFT code, with starts and steps from PET-MAD, 5 runs (96 atoms): 759 to 2,190 s each on 8 vCPUs (AMD EPYC 9755).", "a search for paths with PET-MAD, and its r²SCAN+rVV10 saddles in our DFT code, 2 runs (96 atoms): 1,241 to 1,404 s each on 16 vCPUs (Intel Xeon 6975P-C).", "r²SCAN+rVV10 single points in our DFT code, with a search for lower electronic states and Bader charges (96 atoms): 2,145 s on 8 vCPUs (AMD EPYC 9755).", "the phases, bands and saddle relaxed again in r²SCAN, in our DFT code, with steps from PET-MAD (96 atoms): 2,438 s on 8 vCPUs (Intel Xeon 6975P-C).", "tighter r²SCAN relaxations of the phases in our DFT code (96 atoms): 251 s on 8 vCPUs (AMD EPYC 9755).", "r²SCAN single points in our DFT code, with a search for lower electronic states (96 atoms): 926 s on 8 vCPUs (AMD EPYC 9755).", "the phases, bands and saddle relaxed again in PBEsol, in our DFT code, with steps from PET-MAD (96 atoms): 2,603 s on 8 vCPUs (AMD EPYC 9755).", "tighter PBEsol relaxations of the phases in our DFT code (96 atoms): 231 s on 8 vCPUs (Intel Xeon 6975P-C).", "PBEsol single points in our DFT code, with a search for lower electronic states (96 atoms): 235 s on 8 vCPUs (AMD EPYC 9755).", "the phases, bands and saddle relaxed again in LDA, in our DFT code, with steps from PET-MAD (96 atoms): 1,941 s on 8 vCPUs (AMD EPYC 9755).", "tighter LDA relaxations of the phases in our DFT code (96 atoms): 179 s on 8 vCPUs (AMD EPYC 9755).", "LDA single points in our DFT code, with a search for lower electronic states (96 atoms): 185 s on 8 vCPUs (AMD EPYC 9755).", "HSE06 single points in our DFT code, with a search for lower electronic states, 3 runs (96 atoms): 37 to 94 s each on one H100.", "r²SCAN+rVV10 single points in our DFT code, with a search for lower electronic states and Berry phases (96 atoms): 2,922 s on 8 vCPUs (AMD EPYC 9755).", "r²SCAN single points in our DFT code, with a search for lower electronic states and Berry phases (96 atoms): 2,582 s on 8 vCPUs (AMD EPYC 9755).", "PBEsol single points in our DFT code, with a search for lower electronic states and Berry phases (96 atoms): 754 s on 8 vCPUs (AMD EPYC 9755).", "LDA single points in our DFT code, with a search for lower electronic states and Berry phases (96 atoms): 783 s on 8 vCPUs (AMD EPYC 9755).", "r²SCAN+rVV10 single points in our DFT code, with a search for lower electronic states, 3 runs (96 atoms): 191 to 335 s each on 8 vCPUs (AMD EPYC 9755, Intel Xeon 6975P-C)."]}